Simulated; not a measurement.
{"property": "adsorption energy", "adsorbate": "AlMe2(OiPr)", "adsorbate_name": "isopropoxodimethylaluminium", "adsorbate_formula": "C5H13AlO", "surface": "Ru(0001), with a full layer of H in fcc hollows", "series": ["Adsorption of compounds of Al on Ru(0001), with a full layer of H in fcc hollows, changing the ligands", "Adsorption of AlMe2(OiPr) on Ru(0001), changing how the surface is ended"], "definition": "The energy of the slab with one adsorbate, less those of the relaxed clean slab and the free adsorbate, so that a negative one means binding. It has no zero-point, thermal or spin–orbit term.", "method": "Plane-wave PAW DFT, with a dipole correction and Gaussian smearing of 0.2 eV, extrapolated to none. r²SCAN+rVV10 relaxed the slabs at a cutoff of 570 eV with a shifted 2×2 mesh, and their energies are single points with a shifted 3×3 mesh. rev-vdW-DF2 and vdW-DF2 each relaxed the lowest structure and its references again, with no search of its own (so a looser form may be lower in it) and with the slab scaled to its own lattice, at 510 eV (570 for vdW-DF2). The free adsorbate is in a box, at Γ with 0.01 eV of smearing, relaxed from a conformer that the learned potential OrbMol chose. The DFT code's cutoffs are the middle of a smooth edge, and its single points have its search for lower electronic states. The slab's runs have no spin.", "slab": "The slab was cut from the bulk crystal, with 4 atomic layers. The lowest 2 are held at the bulk's places. Its cell has 64 Ru and 16 H, and one adsorbate on one side, which is 0.99 per nm².", "search": "The learned potential PET-MAD with D3 and another learned potential proposed poses from 240 starts and 48 further moves. DFT took a few steps in 13 trials, and went on to relax 7. The search was for the whole molecule, and didn't look for its reactions, whose products may lie much lower. Starts were put in contact, so a barrier may lie between the gas and a structure here.", "known_errors": "This sort of face wasn't checked against measurements. On others r²SCAN+rVV10 mostly bound small adsorbates too strongly, with mean errors of 23% for atoms, radicals and CO on bare metals, 31% for other molecules there and 41% on bare conducting compounds. Against the RPA on its own structures, on Cu, Ru, Mo and TiN, r²SCAN+rVV10 bound molecules more strongly by 0.42 eV on average (44%, in 38 cases), and atoms and radicals by 0.45 eV (12%, in 17). rev-vdW-DF2 did so by 21% and 13%. In 70 random cases, two searches that were at least as thorough as this one differed by over 0.05 eV in five (by up to 1.2 eV, or about 50%), and in a sixth only one of them found a minimum with the molecule whole. So a lower structure is missed in a few per cent or more. In 25 cases, 1.3 to 2 times the area moved the energy by 0.02 eV on average (1%), and 0.19 at most. On ten metallic faces two more held layers moved CO's and O's energies by 0.06 eV on average (2%), and by 0.13 at most.", "notes": ["The energies count from a single molecule, but its vapour can be largely dimers or larger clusters, from which it would bind less strongly."], "adsorption_energy_eV": {"r²SCAN+rVV10": -0.81, "rev-vdW-DF2": -0.67, "vdW-DF2": -0.59}, "agreement": "The 3 functionals agree on the sign. They span 0.22 eV, or 27% of r²SCAN+rVV10's value.", "lower_product_from_another_start": {"about": "So in r²SCAN+rVV10 the whole adsorbate is at best metastable. The barrier to this wasn't calculated and may be high, and other products may lie lower.", "binding": "It is split into C4H10AlO (bonded to the surface's Ru) and CH4 (with H from the slab, with no bond to the surface). Within the adsorbate 1 Al–C bond opened. Within the slab 3 Ru–H bonds opened.", "energy_from_the_same_zero_eV": {"r²SCAN+rVV10": -1.98, "rev-vdW-DF2": -1.81, "vdW-DF2": -1.5}}, "log10_of_the_desorption_rate_per_s": {"about": "Only an estimate, which takes the binding energy for the barrier. Its prefactor of 1e16 per second is assumed, and could be off by two or three powers of ten. Each 0.1 eV of error in the energy is about another, and r²SCAN+rVV10 mostly binds too strongly, so the true rate is probably higher, and may lie outside the range. A reaction may come first.", "150 °C": {"r²SCAN+rVV10": 6, "range_over_the_functionals": [6, 9]}, "300 °C": {"r²SCAN+rVV10": 9, "range_over_the_functionals": [9, 11]}}, "in_r²SCAN+rVV10": {"geometry": {"about": "A bond here is a distance within 0.4 Å of the sum of two covalent radii, or 0.3 Å with H, and a partial one within about 0.7 Å.", "binding": "Its H is near enough to the surface's Ru for a long or partial bond.", "bonds_to_the_surface": {"adsorbate H (which had bonds to 1 C) to surface Ru (which had 3 H among its neighbours)": {"ang": [2.39], "bond_index_ICOBI": [0.04]}}, "height_of_its_lowest_C_over_the_outermost_Ru_ang": 3.48, "its_most_changed_bonds_free_and_adsorbed_ang": {"C–O": [[1.416, 1.394]], "C–H": [[1.102, 1.118], [1.094, 1.097], [1.092, 1.095], [1.094, 1.097]], "Al–O": [[1.698, 1.708]]}, "largest_move_in_the_slab_but_for_H_ang": {"Ru": 0.01}, "shortest_distance_to_its_periodic_images_ang": 3.81}, "parts_of_the_energy_eV": {"straining_the_slab": 0.02, "straining_the_adsorbate": 0.12, "between_its_periodic_images_without_the_slab": -0.01, "joining_the_two_in_those_shapes": -0.94}, "rVV10's_term_within_the_whole_eV": -0.62, "bader_charges_e": {"net_on_the_adsorbate's_atoms": 0.02, "at_its_closest_bonds_before_and_after": {"adsorbate H (which had bonds to 1 C)": [-0.04, -0.04], "surface Ru (which had 3 H among its neighbours)": [0.21, 0.22]}}, "dipole_of_the_free_adsorbate_debye": 0.88, "work_function_clean_and_covered_eV": [5.08, 4.97], "d_band_centre_of_the_clean_site_from_the_fermi_level_eV": {"Ru": -1.82}, "structure": {"about": "In Å, from the slab's nearest atom, with z along the outward normal.", "cell_ang": [[10.788, 0.0, 0.0], [-5.394, 9.343, 0.0], [0.0, 0.0, 31.0]], "adsorbate": ["Al 1.18 2.73 2.53", "C 3.09 2.45 2.79", "H 3.71 3.24 2.36", "H 3.43 1.49 2.38", "H 3.29 2.42 3.86", "C 0.37 4.49 2.78", "H 1.01 5.29 2.39", "H 0.26 4.68 3.86", "H -0.62 4.62 2.34", "C -2.05 1.74 3.15", "C -1.04 0.83 2.47", "C -1.12 -0.61 2.96", "O 0.27 1.29 2.57", "H -3.07 1.35 3.02", "H -2.02 2.74 2.73", "H -1.84 1.81 4.22", "H -1.31 0.81 1.38", "H -0.39 -1.22 2.42", "H -0.89 -0.65 4.02", "H -2.11 -1.02 2.79"], "nearest_atoms_of_the_slab": ["H 0.00 0.00 0.00", "H -1.38 2.43 0.01", "H -2.79 0.00 0.01", "Ru -1.39 0.81 -1.01", "H -0.05 4.71 -0.01", "H 1.30 2.39 0.04", "H 4.01 2.37 0.00", "H -1.39 -2.29 0.03", "H 2.66 0.03 0.02", "H 2.67 4.71 0.02", "H 1.31 7.04 0.02", "H 1.31 -2.30 0.02", "H -2.74 4.71 0.02", "H 5.35 4.70 0.02", "H -4.08 2.37 0.03", "H 5.35 0.04 0.02", "Ru 1.31 5.49 -1.02", "H -1.39 7.04 0.03", "Ru -0.04 -1.53 -1.02", "Ru 4.00 0.81 -1.02", "Ru 2.65 3.15 -1.01", "Ru -1.40 5.49 -1.02", "Ru 1.31 0.81 -1.02", "Ru -0.04 3.15 -1.01", "Ru -2.74 -1.52 -1.01", "Ru -2.75 3.15 -1.01", "Ru -4.09 0.81 -1.01", "Ru 5.36 3.15 -1.02"]}}, "as_the_other_functionals_relaxed_it": {"rev-vdW-DF2": {"lattice_longer_by_percent": 0.5, "distance_from_its_H_to_Ru_ang": 2.43}, "vdW-DF2": {"lattice_longer_by_percent": 3.6, "binding": "No atom of it is within bonding distance of the surface, and it has no ordinary hydrogen bond.", "distance_from_its_H_to_Ru_ang": 2.89}}, "orbital_levels_from_the_vacuum_eV": {"about": "An empty level within 1.2 eV of the vacuum is left out.", "r²SCAN+rVV10": {"free_adsorbate": {"highest_filled": -6.43}}}, "runs_below": "They are those on the slab with its adsorbate, and any that ran out of memory. The references' had like inputs, and are left out with their warnings. The first steps were stopped after six on purpose, which the DFT code can call a failure.", "run_times": ["run in the DFT code that needed more memory: 39 s on 8 vCPUs (AMD EPYC).", "relaxations with a learned potential, and not DFT (100 atoms): 46 s on one shared H100.", "search for poses with the learned potential PET-MAD-S 1.6.0 and D3 (100 atoms): 1,218 s on 16 vCPUs (AMD EPYC).", "r²SCAN+rVV10 first steps from several poses in the DFT code, 4 runs (100 atoms): 665 to 1,045 s each on 8 vCPUs (AMD EPYC).", "r²SCAN+rVV10 relaxation, 7 runs (100 atoms): 131 to 1,430 s each on 8 vCPUs (AMD EPYC, Intel Xeon).", "r²SCAN+rVV10 single point, 5 runs (100 atoms): 417 to 1,034 s each on 8 vCPUs (AMD EPYC, Intel Xeon).", "rev-vdW-DF2 relaxation, 2 runs (100 atoms): 1,155 to 1,786 s each on 8 vCPUs (Intel Xeon).", "rev-vdW-DF2 single point, 2 runs (100 atoms): 307 to 410 s each on 8 vCPUs (Intel Xeon).", "vdW-DF2 relaxation, 2 runs (100 atoms): 540 to 769 s each on 8 vCPUs (AMD EPYC).", "vdW-DF2 single point, 2 runs (100 atoms): 63 to 114 s each on 16 vCPUs (AMD EPYC, Intel Xeon)."]}